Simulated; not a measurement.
{"formula": "Ag2InAlO4", "space_group": "P-3m1", "property": "lattice thermal conductivity", "of": {"temperature_K": 600}, "method": {"name": "the phonons' Boltzmann equation with three-phonon, four-phonon and isotope scattering, and wave-like tunnelling between branches, on forces from r²SCAN", "program": "The DFT code, phono3py 4.13 and FourPhonon 1.3, with our own scripts for the force constants", "known_error": "In our test of r²SCAN near 300 K on 7 crystals with such strongly damped phonons, it was typically a factor of 1.4 from the measured value, and mostly too low."}, "notes": ["In and Al are ordered here on sites with like surroundings, over which a real sample may mix them at random. The conductivity is the ordered model's. Scattering by disorder is left out, so the disordered alloy's may be several times lower, above all where it mixes unlike masses.", "The conductivity is a mean over directions, for the perfect lattice as it is at 0 K, whether or not that survives to this temperature.", "The force constants were fitted to the forces in 108 randomly displaced supercells, with Born charges found by perturbation theory with r²SCAN.", "The strongest bonds set the cubic forces' share, which says little of a loosely held atom.", "The carriers' medians are weighted by the heat that each mode carries, and that of the free path needn't be the product of the other two. These medians follow whichever modes still carry the heat, so more scattering can raise them.", "Branches are counted from the lowest at each wavevector.", "The phonons' mesh has 1,445 wavevectors, and a listed mode's share of the heat is that of all its equivalent wavevectors together. The modes nearest Γ also stand for the longer waves that the mesh misses, so their shares, and those of the lowest frequencies, depend on the mesh. The four-phonon rates are sampled at random, so the lifetime and share of a mode that is scattered mostly that way can be far off.", "Tunnelling between branches is in the conductivity, and is left out of the shares of the heat and of the medians.", "An element's sites are numbered in the order in which the structure lists them.", "Wavevectors q are in the reciprocal axes of the conventional cell.", "The remaining notes are on the crystal's structure and ground state.", "r²SCAN puts Cu's and Ag's filled d levels too high, so such a compound's gap is typically 0.8 to 1.5 eV too narrow, and can close."], "caution": "Some of these results are doubtful; see the notes after them.", "values": {"conductivity_W_per_m_K": 6.8, "conductivity_by_axis_W_per_m_K": {"a": 6.5, "b": 6.5, "c": 7.6}, "isotopically_pure_conductivity_W_per_m_K": 6.9, "conductivity_in_100_nm_grains_W_per_m_K": 5.3, "conductivity_by_axis_within_one_100_nm_grain_W_per_m_K": {"a": 5.5, "b": 5.5, "c": 5.0}, "frequency_below_which_heat_is_carried_in_100_nm_grains_cm-1": {"50%": 116, "90%": 270}, "percent_of_heat_by_the_lowest_three_branches_in_100_nm_grains": 21, "lattice_thermal_diffusivity_mm2_per_s": 2.3, "isochoric_heat_capacity_MJ_per_m3_K": 3.03, "heat_carriers": {"median_free_path_nm": 16, "median_speed_km_per_s": 3.4, "median_lifetime_ps": 5.3, "percent_of_heat_capacity_that_carries_half_the_heat": 2.2}, "frequency_below_which_heat_is_carried_cm-1": {"50%": 95, "90%": 242}, "percent_of_heat_by_frequency_cm-1": {"0 to 50": 30, "50 to 100": 22, "100 to 150": 21, "150 to 200": 10, "200 to 250": 7, "250 to 300": 2, "300 to 350": 1, "350 to 400": 1, "400 to 450": 2, "over 450": 3}, "percent_of_heat_by_branch": {"1": 11, "2": 11, "3": 5, "4": 7, "5": 6, "6": 15, "7 to 24": 46}, "modes_that_carry_the_most_heat": [{"branch": 5, "at": "q = (0, 0, 1/5)", "equivalent_wavevectors": 2, "frequency_cm-1": 41, "speed_km_per_s": 7.7, "lifetime_ps": 44, "percent_of_heat": 3.1}, {"branch": 2, "at": "q = (1/17, 1/17, 1/5)", "equivalent_wavevectors": 12, "frequency_cm-1": 40, "speed_km_per_s": 4.9, "lifetime_ps": 18, "percent_of_heat": 2.9}, {"branch": 4, "at": "q = (1/17, 0, 1/5)", "equivalent_wavevectors": 6, "frequency_cm-1": 46, "speed_km_per_s": 5.3, "lifetime_ps": 16, "percent_of_heat": 1.9}, {"branch": 1, "at": "q = (1/17, 0, 0)", "equivalent_wavevectors": 6, "frequency_cm-1": 10, "speed_km_per_s": 1.5, "lifetime_ps": 140, "percent_of_heat": 1.8}, {"branch": 4, "at": "q = (0, 1/17, 1/5)", "equivalent_wavevectors": 6, "frequency_cm-1": 46, "speed_km_per_s": 4.9, "lifetime_ps": 17, "percent_of_heat": 1.7}, {"branch": 2, "at": "q = (0, 0, 1/5)", "equivalent_wavevectors": 2, "frequency_cm-1": 8, "speed_km_per_s": 1.4, "lifetime_ps": 580, "percent_of_heat": 1.3}, {"branch": 1, "at": "q = (0, 0, 1/5)", "equivalent_wavevectors": 2, "frequency_cm-1": 8, "speed_km_per_s": 1.4, "lifetime_ps": 580, "percent_of_heat": 1.3}, {"branch": 7, "at": "q = (0, 1/17, 2/5)", "equivalent_wavevectors": 6, "frequency_cm-1": 81, "speed_km_per_s": 6.0, "lifetime_ps": 10, "percent_of_heat": 1.2}], "heat_capacity_weighted_anharmonic_linewidth_percent_of_frequency": 5.0, "that_linewidth_without_four_phonon_scattering_percent": 3.3, "cubic_forces_at_classical_thermal_displacements_percent_of_harmonic": 24, "four_phonon_percent_of_heat_carrying_phonons_scattering": 17, "tunnelling_percent_of_conductivity": 5}, "structure": {"cell": {"a": 3.071, "c": 12.557}, "sites": [["Ag", "2d", "1/3", "2/3", 0.2604], ["In", "1a", 0, 0, 0], ["Al", "1b", 0, 0, 0.5], ["O", "2d", "1/3", "2/3", 0.094], ["O", "2d", "1/3", "2/3", 0.4279]], "relaxed_in": "r²SCAN", "starting_structure": "a calculated one from the Open Quantum Materials Database"}, "ground_state": {"method": "r²SCAN", "program": "dft", "energy_above_hull_meV_per_atom": 96, "magnetic_order": "none"}, "notes_on_the_results": {"notes": ["The conductivity would be 40% higher without four-phonon scattering, and 1% lower in the relaxation-time approximation. The rise without four-phonon scattering is more than those collisions' share suggests, partly since it rests on modes with little other scattering, which are sampled coarsely.", "Our own correction for the longest sound waves, which phono3py's mesh samples poorly, gives 6% of the conductivity.", "The grains' walls are taken to scatter every phonon. The conductivity in grains includes 0.36 W/(m K) of tunnelling, which was calculated again with the walls' scattering added to the modes' widths. The values by axis within one grain include tunnelling.", "Tunnelling isn't calculated again for the mean values without four-phonon scattering and with one isotope of each element, but is held at 0.36 W/(m K).", "By the fitted force constants, the lowest optical mode at Γ is 33 cm⁻¹, moving the atoms mostly perpendicular to c, with 45% of its kinetic energy on In, 30% on O (18% on O2 and 12% on O1) and 16% on Al; and the lowest mode of the waves that double the cell, at A, is 17 cm⁻¹, moving the atoms mostly perpendicular to c, with 58% of its kinetic energy on In, 25% on Ag and 16% on O (16% on O1). Under 40 cm⁻¹ the fit can be off by tens of cm⁻¹, and can hide a weak instability. A mode can be low because its atoms are heavy, so these shares needn't show which atom is held most loosely.", "At 600 K its phonons are strongly damped. Heat then also shifts their frequencies, which is left out, and can change the value by a third or more.", "A separate calculation of its harmonic spectrum, by frozen waves, found no imaginary mode at its own wavevectors."]}, "run_times": {"this_property": ["Drawing of randomly displaced supercells: 1 s on 4 vCPUs (AMD EPYC).", "r²SCAN single point, 70 runs: from 11 s (24 atoms, 18 k-points) to 35 s (40 atoms, 12 k-points) on 4 vCPUs, summing to 27 min.", "r²SCAN single point, 42 runs: from 7 s (32 atoms, 24 k-points) to 19 s (40 atoms, 24 k-points) on 16 vCPUs (AMD EPYC), summing to 9.2 min.", "r²SCAN DFPT permittivity and Born charges with their ground state (8 atoms, 225 k-points, further k-points of its own for the field's response): 30 s on 4 vCPUs (Intel Xeon 6975P-C).", "phono3py and FourPhonon, phonon Boltzmann transport with three-phonon scattering and randomly sampled four-phonon processes, after a fit of force constants to given forces (8 atoms, 1,445 three-phonon q-points): 5.7 min on 16 vCPUs (AMD EPYC).", "Together these used 5.8 vCPU-hours."]}}